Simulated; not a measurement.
{"formula": "SrCoGa5", "space_group": "P4/mmm", "property": "optical response and colour of a metal", "method": {"name": "r²SCAN", "program": "dft", "known_error": "In our tests on 21 metals, its reflectance near 633 nm missed the measured one by 4 percentage points in the median, but by 19 to 28 in copper, TiN and AuAl₂, and in an earlier test by 38 in VN."}, "notes": ["The spectrum is that of independent particles, without local fields or spin–orbit coupling. The free electrons' damping isn't calculated, but taken as 0.1 eV. The transitions between bands are smeared by 0.1 eV, and their lifetimes, which would smooth peaks and dips, are left out.", "A reflectance is a flat surface's at normal incidence, and the colour is that of its mirror reflection in daylight. They and ε are means over polarisations. The film is free-standing and has that mean ε, and the sunlight is AM1.5G. The sphere is far smaller than the wavelength, and a value for a range is a mean over photon energy.", "The lowest plasmon is taken as the first energy at which ε₁ rises through zero with an ε₂ under 2, or under 5 if that zero is sharp. The strongest peak of energy loss can lie far higher. Over 8 eV ε₁ often grazes zero, so the plasmon can be many eV wide, and another zero could have counted. Its energy hasn't been tested against measurement.", "The remaining notes are on the crystal's structure and ground state.", "r²SCAN puts the magnetic metals Cr, Fe and Co too low in energy beside many of their compounds, so one that has been made can seem unstable, most of all where that element is among its competing phases."], "structure": {"cell": {"a": 4.292, "c": 7.008}, "sites": [["Sr", "1a", 0, 0, 0], ["Co", "1b", 0, 0, 0.5], ["Ga", "1c", 0.5, 0.5, 0], ["Ga", "4i", 0, 0.5, 0.3193]], "relaxed_in": "r²SCAN", "starting_structure": "a calculated one from the Alexandria database"}, "values": {"unscreened_plasma_energy_of_free_electrons_eV": 4.62, "least_unscreened_plasma_energy_over_polarisations_eV": 3.94, "polarisation_of_plasmon_and_onset": "across c", "lowest_plasmon_eV": 14.04, "interband_onset_eV": null, "reflectance_percent": {"450 nm": 65, "550 nm": 65, "633 nm": 64, "650 nm": 63}, "permittivity_at_633_nm": {"ε1": -5.0, "ε2": 36}, "interband_ε2": {"0.5 eV": 41, "0.75 eV": 30, "1 eV": 36, "1.25 eV": 39, "1.5 eV": 31, "2 eV": 35, "3 eV": 15, "5 eV": 5.2}, "plasmonic_quality_−ε1/ε2_at_633_nm": 0.14, "colour_CIELAB": {"L*": 84, "a*": 0, "b*": 1, "C*": 1}, "sunlight_absorbed_by_an_opaque_piece_percent": 36, "daylight_through_a_10_nm_film_percent": 14, "width_of_hyperbolic_range_eV": 0.0, "absorption_of_a_small_sphere_in_water_um2_per_um3": {"400 to 700 nm": 11, "700 to 1350 nm": 4.0}, "mean_interband_ε2_from_800_to_2500_nm": 35}, "ground_state": {"method": "r²SCAN", "program": "dft", "energy_above_hull_meV_per_atom": 190, "magnetic_order": "none"}, "notes_on_the_results": {"notes": ["The free electrons' plasma energy is 4.62 eV (4.9 across c and 3.9 along c). The plasmon is given for light polarised across c, where the crystal conducts best. That polarisation's ε₁ first rises through zero at 0.99 eV, but with an ε₂ of 32 that is too damped to count as a plasmon. The lowest zero that is sharp, or has little loss, is the plasmon at 14.04 eV.", "Up to 8 eV, the mean ε₂ of the transitions between bands has a local peak of 39 at 1.2 eV. For light polarised across c, the ε₂ of the transitions between bands is already over 1 at 0.3 eV, the lowest energy that is looked at, so no onset is given. A clear window, in which it stays under 1 just above the plasmon, is looked for only where the plasmon lies under 5 eV.", "At 633 nm, depending on the polarisation, it reflects 61% across c and 71% along c, a contrast of 10 points.", "The absorption of a small sphere of it in water has no strong, clear peak between 0.5 and 5 eV, but rises to 102 μm² per μm³ by 5 eV. The sphere's plasmon needs ε₁ near −3.5 and a small ε₂.", "From 0.65 eV to 0.98 eV, ε₁ is negative for one polarisation and positive for another, and that is the widest of several such stretches. But to count as hyperbolic it has to be larger in size than ε₂ in both, and no such range is 0.05 eV wide. Within that stretch it comes nearest at 0.77 eV, where ε is −15 + 34i across c and 16 + 37i along c."]}, "run_times": {"this_property": ["r²SCAN single point with independent-particle optics (7 atoms, 432 k-points, 97 bands, k·p interpolation between the k-points): 47 s on 4 vCPUs (AMD EPYC)."]}}